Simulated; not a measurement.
{"formula": "FeAsO4", "space_group": "P2_1/c", "property": "electronic permittivity and Born charges", "method": {"name": "HSE06 perturbation theory, with the ions held, on the structure from r²SCAN+U (U = 2.5 eV on Fe), in its magnetic order", "program": "dft", "known_error": "In our tests of HSE06 on 15 magnetic insulators, beside four in which it gave no value or didn't finish, the electronic permittivity was typically 6% from the measured one, and no crystal's mean error was much over 10%, except in two compounds of Eu, whose values were 20 and 51% too high."}, "notes": ["The indices and the reflectance, at normal incidence, hold well below the gap and above the vibrations, and the polarisability is by Clausius and Mossotti's relation. A single permittivity is a mean over directions, and the single index and the reflectance follow from the mean electronic permittivity. The principal indices are listed lowest first, and the birefringence is their spread.", "Tensors have x along a and y in the plane of a and b, and a Born tensor is that of the atom at its site's listed position, with a row for each direction of the field. An element's sites are numbered in the structure's order.", "The structure's stability wasn't tested in HSE06.", "The remaining notes are on the crystal's structure and ground state.", "In our tests on oxides, the gap in r²SCAN with a U missed measured ones by 0.5 eV on average, and was about as often too wide as too narrow.", "r²SCAN+U can choose the wrong magnetic order, or give one to a crystal that really has none."], "caution": "The crystal's structure or ground state is in some doubt; see the notes after the results.", "structure": {"cell": {"a": 5.04, "b": 8.133, "c": 7.991, "beta": 113.24}, "sites": [["Fe", "4e", 0.0895, 0.0398, 0.3252], ["As", "4e", 0.3491, 0.7022, 0.5744], ["O", "4e", 0.1339, 0.6256, 0.0242], ["O", "4e", 0.2353, 0.5781, 0.3923], ["O", "4e", 0.308, 0.2365, 0.3673], ["O", "4e", 0.3268, 0.6038, 0.7524]], "relaxed_in": "r²SCAN+U (U = 2.5 eV on Fe)", "starting_structure": "a measured one from the Crystallography Open Database"}, "values": {"electronic_permittivity": 3.71, "refractive_index": 1.93, "principal_refractive_indices": [1.905, 1.929, 1.946], "birefringence": 0.041, "reflectance_below_the_gap": 0.1, "electronic_polarisability_Å3_per_formula_unit": 8.53, "electronic_permittivity_tensor": [[3.63, 0, 0], [0, 3.79, 0], [0, 0, 3.72]], "born_charges_e": [{"site": "Fe", "mean": 3.66, "tensor": [[3.59, 0.25, -0.16], [-0.67, 3.75, -0.31], [-0.27, 0.37, 3.65]]}, {"site": "As", "mean": 4.36, "tensor": [[4.18, 0.33, 0.14], [0.52, 4.53, -0.28], [0.23, 0.22, 4.37]]}, {"site": "O1", "mean": -2.1, "tensor": [[-1.96, -0.51, 0.41], [-0.6, -2.42, -0.55], [0.43, -0.41, -1.9]]}, {"site": "O2", "mean": -1.97, "tensor": [[-1.36, -0.11, -0.57], [-0.28, -1.65, -0.86], [-0.61, -0.75, -2.91]]}, {"site": "O3", "mean": -1.97, "tensor": [[-2.56, -1.1, -0.48], [-0.99, -2.14, -0.23], [-0.56, -0.47, -1.2]]}, {"site": "O4", "mean": -1.99, "tensor": [[-1.88, -0.68, 0.67], [-1.0, -2.08, 0.82], [0.77, 0.74, -2.0]]}]}, "ground_state": {"method": "r²SCAN+U", "program": "dft", "energy_above_hull_meV_per_atom": 0, "magnetic_order": "antiferromagnetic"}, "notes_on_the_results": {"notes": ["The remaining notes are on the crystal's structure and ground state.", "A non-collinear magnetic order, of which none was calculated, is likely to be lower."]}, "run_times": {"this_property": ["HSE06 single point (24 atoms, 20 k-points, spin-polarised): 82 s on 16 vCPUs (AMD EPYC).", "HSE06 DFPT permittivity and Born charges with their ground state (24 atoms, 20 k-points, spin-polarised): 19 min on 32 vCPUs (AMD EPYC).", "Together these used 11 vCPU-hours."]}}